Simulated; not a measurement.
{"formula": "Cs2Yb2SbP", "space_group": "P4mm", "property": "band gap", "method": {"name": "HSE06, without phonons or spin–orbit coupling, but for the values that name the coupling", "program": "dft", "known_error": "In our tests on two compounds of divalent ytterbium, HSE06's gap without spin–orbit coupling was 0.3 and 0.85 eV narrower than the measured one."}, "notes": ["The change that spin–orbit coupling makes to the gap is from HSE06 made self-consistent with it.", "HSE06 puts ytterbium's filled 4f levels too high, so a gap that starts from them is too narrow, and far too narrow with the coupling.", "The remaining notes are on the crystal's structure and ground state.", "r²SCAN binds trivalent Yb too weakly, by about 0.6 eV for each Yb atom beyond its usual error, and divalent YbCl₂ by 0.4, in our tests against measurement."], "caution": "The crystal's structure or ground state is in some doubt; see the notes after the results.", "structure": {"cell": {"a": 5.13, "c": 8.502}, "sites": [["Cs", "1a", 0, 0, 0], ["Cs", "1b", 0.5, 0.5, 0.2549], ["Yb", "2c", 0.5, 0, 0.6504], ["Sb", "1a", 0, 0, 0.4441], ["P", "1b", 0.5, 0.5, 0.8]], "relaxed_in": "r²SCAN+rVV10", "starting_structure": "a calculated one from the Open Quantum Materials Database"}, "values": {"band_gap_eV": 1.59, "gap_type": "indirect", "valence_top_at": "M", "conduction_bottom_at": "Γ", "least_direct_gap_eV": 1.72, "least_direct_gap_at": "Γ", "band_gap_with_spin_orbit_eV": 1.11, "least_direct_gap_with_spin_orbit_eV": 1.17}, "ground_state": {"method": "r²SCAN+rVV10", "program": "dft", "energy_above_hull_meV_per_atom": 93, "band_gap_eV": 0.0, "band_gap_with_spin_orbit_eV": 0.0, "magnetic_order": "none"}, "notes_on_the_results": {"notes": ["The structure was relaxed as a metal's, since r²SCAN+rVV10 leaves it no gap.", "The remaining notes are on the crystal's structure and ground state.", "r²SCAN puts ytterbium's filled 4f states too high, which often closes a gap. In that functional the crystal's electrons nearly fill whole bands, so the real one may well be a semiconductor.", "Spin–orbit coupling takes the ground state's density of states at the Fermi level from 0.17 to 10.60 per eV per atom. So large a change may come from a sharp peak, and is then unreliable."]}, "run_times": {"this_property": ["HSE06 single point with band energies, 2 runs (6 atoms): 96 s (64 k-points, bands at 2 k-points) and 2.3 min (75 k-points, bands at 7 k-points) on 16 vCPUs (Intel Xeon).", "HSE06+SOC single point with band energies (6 atoms, 75 k-points, bands at 1 k-point): 5.1 min on 16 vCPUs (Intel Xeon).", "Together these used 2.4 vCPU-hours."]}}